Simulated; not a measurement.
{"property": "adsorption energy", "adsorbate": "Br2", "adsorbate_name": "bromine", "adsorbate_formula": "Br2", "surface": "bare CoSi₂(111), ending in a Si–Co–Si trilayer", "series": ["Adsorption of the halogens on bare CoSi₂(111), ending in a Si–Co–Si trilayer, changing the halogen", "Adsorption of Br2 on bare silicides and aluminides, changing the compound"], "definition": "The energy of the slab with one adsorbate, less those of the relaxed clean slab and the free adsorbate, so that a negative one means binding. It has no zero-point, thermal or spin–orbit term.", "method": "Plane-wave PAW DFT, with a dipole correction and Gaussian smearing of 0.2 eV, extrapolated to none. r²SCAN+rVV10 relaxed the slabs at a cutoff of 570 eV with a shifted 3×3 mesh. rev-vdW-DF2, vdW-DF2 and RPBE each relaxed the lowest structure and its references again, with no search of its own (so a looser form may be lower in it) and with the slab scaled to its own lattice, at 510 eV (570 for vdW-DF2). The free adsorbate is in a box, at Γ with 0.01 eV of smearing. The DFT code's cutoffs are the middle of a smooth edge, and its single points have its search for lower electronic states. The slab's runs have no spin.", "slab": "The slab was cut from the bulk crystal, with 3 Si–Co–Si trilayers. The lowest is held at the bulk's places. Its cell has 54 Si and 27 Co, and one adsorbate on one side, which is 0.91 per nm².", "search": "The learned potential PET-MAD with D3 and another learned potential proposed poses from 208 starts and 24 further moves. DFT took a few steps in 15 trials, and went on to relax 10. The search was for the whole molecule, and didn't look for its reactions, whose products may lie much lower. Starts were put in contact, so a barrier may lie between the gas and a structure here.", "known_errors": "This sort of face wasn't checked against measurements. On others r²SCAN+rVV10 mostly bound small adsorbates too strongly, with mean errors of 23% for atoms, radicals and CO on bare metals, 31% for other molecules there and 41% on bare conducting compounds. Against the RPA on its own structures, on Cu, Ru, Mo and TiN, r²SCAN+rVV10 bound molecules more strongly by 0.42 eV on average (44%, in 38 cases), and atoms and radicals by 0.45 eV (12%, in 17). rev-vdW-DF2 did so by 21% and 13%. In 70 random cases, two searches that were at least as thorough as this one differed by over 0.05 eV in five (by up to 1.2 eV, or about 50%), and in a sixth only one of them found a minimum with the molecule whole. So a lower structure is missed in a few per cent or more. In 25 cases, 1.3 to 2 times the area moved the energy by 0.02 eV on average (1%), and 0.19 at most. On ten metallic faces two more held layers moved CO's and O's energies by 0.06 eV on average (2%), and by 0.13 at most.", "outcome": "No start stayed whole when DFT relaxed it, even one that began with no bond to the surface, so there is no value for the whole adsorbate. The rest is for the lowest product of those starts or of the same at other sites, which needn't be the lowest that there is.", "energy_of_that_product_eV": {"r²SCAN+rVV10": -3.81, "rev-vdW-DF2": -3.33, "vdW-DF2": -2.61, "RPBE": -2.61}, "agreement": "The 4 functionals agree on the sign. They span 1.20 eV, or 31% of r²SCAN+rVV10's value.", "in_r²SCAN+rVV10": {"geometry": {"about": "A bond here is a distance within 0.4 Å of the sum of two covalent radii, or 0.3 Å with H.", "binding": "It is split into 2 × Br (bonded to the surface's Co and Si). Within the adsorbate 1 Br–Br bond opened.", "bonds_to_the_surface": {"adsorbate Br to surface Si": {"ang": [2.35, 2.36], "bond_index_ICOBI": [0.65, 0.64]}, "adsorbate Br to surface Co": {"ang": [2.52, 2.52], "bond_index_ICOBI": [0.21, 0.21]}}, "height_of_its_lowest_Br_over_the_outermost_Si_ang": 1.87, "largest_move_in_the_slab_but_for_H_ang": {"Co": 0.15}, "shortest_distance_to_its_periodic_images_ang": 7.48}, "rVV10's_term_within_the_whole_eV": -0.34, "bader_charges_e": {"net_on_the_adsorbate's_atoms": -1.08, "at_its_closest_bonds_before_and_after": {"surface Si": [0.41, 0.82], "adsorbate Br": [0.0, -0.54], "surface Co": [-1.02, -0.77]}}, "dipole_of_the_free_adsorbate_debye": 0.0, "work_function_clean_and_covered_eV": [5.33, 5.07], "d_band_centre_of_the_clean_site_from_the_fermi_level_eV": {"Co": -1.28}, "other_relaxed_structures": [{"binding": "It is split into Br (bonded to the surface's Si) and Br (bonded to the surface's Co and Si). Within the adsorbate 1 Br–Br bond opened.", "energy_from_the_same_zero_eV": -3.63}], "structure": {"about": "In Å, from the slab's nearest atom, with z along the outward normal.", "cell_ang": [[11.259, 0.0, 0.0], [-5.629, 9.75, 0.0], [0.0, 0.0, 25.0]], "adsorbate": ["Br 0.69 -2.63 1.92", "Br -1.18 0.65 1.93"], "nearest_atoms_of_the_slab": ["Si 0.00 0.00 0.00", "Si 1.91 -3.35 0.04", "Co -0.06 -2.19 -0.45", "Co -1.97 1.07 -0.43", "Si -2.01 -3.34 0.05", "Si -1.94 3.31 0.04", "Si -3.91 -0.07 0.07", "Si -1.92 -1.12 -1.32", "Si -0.05 -4.36 -1.35", "Si -0.06 2.13 -1.36", "Si 1.86 -1.16 -1.37"]}}, "as_the_other_functionals_relaxed_it": {"rev-vdW-DF2": {"lattice_longer_by_percent": 0.8, "bond_from_its_Br_to_Co_ang": 2.54}, "vdW-DF2": {"lattice_longer_by_percent": 3.1, "bond_from_its_Br_to_Si_ang": 2.44}, "RPBE": {"lattice_longer_by_percent": 1.6, "bond_from_its_Br_to_Si_ang": 2.39}}, "orbital_levels_from_the_vacuum_eV": {"about": "An empty level within 1.2 eV of the vacuum is left out.", "r²SCAN+rVV10": {"free_adsorbate": {"highest_filled": -7.11, "lowest_empty": -4.46}}}, "runs_below": "They are those on the slab with its adsorbate, and any that ran out of memory. The references' had like inputs, and are left out with their warnings. The first steps were stopped after six on purpose, which the DFT code can call a failure.", "run_times": ["relaxations with a learned potential, and not DFT (83 atoms): 7 s on one shared H100.", "search for poses with the learned potential PET-MAD-S 1.6.0 and D3 (83 atoms): 488 s on 16 vCPUs (Intel Xeon).", "r²SCAN+rVV10 first steps from several poses in the DFT code, 5 runs (83 atoms): 371 to 1,031 s each on 8 vCPUs (AMD EPYC, Intel Xeon).", "r²SCAN+rVV10 relaxation, 10 runs (83 atoms): 165 to 1,172 s each on 8 vCPUs (AMD EPYC, Intel Xeon).", "r²SCAN+rVV10 single point, 2 runs (83 atoms): 341 to 368 s each on 8 vCPUs (AMD EPYC, Intel Xeon).", "rev-vdW-DF2 relaxation (83 atoms): 178 s on 8 vCPUs (AMD EPYC).", "rev-vdW-DF2 single point (83 atoms): 131 s on 8 vCPUs (Intel Xeon).", "vdW-DF2 relaxation (83 atoms): 174 s on 8 vCPUs (AMD EPYC).", "vdW-DF2 single point (83 atoms): 257 s on 8 vCPUs (Intel Xeon).", "RPBE relaxation (83 atoms): 164 s on 8 vCPUs (AMD EPYC).", "RPBE single point (83 atoms): 137 s on 8 vCPUs (Intel Xeon)."]}